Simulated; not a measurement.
{"formula": "Mn2CrSe3S", "space_group": "Cm", "property": "Raman spectrum", "method": {"name": "harmonic modes at Γ, from force constants by displacements in r²SCAN", "program": "The DFT code, with our own scripts for the modes and their symmetries", "known_error": "In our tests on 8 metals, half of 23 measured Raman lines were met within 2.1%, but three were 13 to 15% off."}, "notes": ["Only a few kinds of bond are examined in naming a mode's motion, so it may also stretch others.", "The lines' areas aren't calculated.", "The magnetic order has less symmetry than the atoms, and the modes are averaged over its domains, so any splitting that it causes is left out.", "Scattering by magnons is left out.", "The k-points can move a metal's low modes far: in our tests a denser mesh raised one by half in one metal, and made a large imaginary one real in another.", "The remaining notes are on the crystal's structure and ground state.", "Without a U, r²SCAN can turn an insulating sulfide or selenide with moments into a metal, as r²SCAN did GaV₄S₈ in our tests, though most such metals had no gap in HSE06 either.", "r²SCAN can give a metal moments that are too large, or that the real one lacks, and can choose the wrong order."], "caution": "Some of these results are doubtful; see the notes after them.", "values": {"lines_allowed_by_symmetry": 18, "strongest_line_cm-1": null, "strongest_line_percent_of_area": null, "strongest_line_efficiency_1e-9_per_cm_per_sr": null, "total_efficiency_1e-9_per_cm_per_sr": null, "lines": [{"frequency_cm-1": 101, "symmetry": "A′", "kinetic_energy_and_motion": "Se 81%"}, {"frequency_cm-1": 103, "symmetry": "A″", "kinetic_energy_and_motion": "Mn 51%, Se 36%"}, {"frequency_cm-1": 111, "symmetry": "A″", "kinetic_energy_and_motion": "Mn 44%, Se 32%, S 16%"}, {"frequency_cm-1": 116, "symmetry": "A′", "kinetic_energy_and_motion": "Se 63%, Mn 29%"}, {"frequency_cm-1": 144, "symmetry": "A″", "kinetic_energy_and_motion": "Se 86%"}, {"frequency_cm-1": 145, "symmetry": "A′", "kinetic_energy_and_motion": "Mn 58%, Se 28%"}, {"frequency_cm-1": 151, "symmetry": "A′", "kinetic_energy_and_motion": "Se 48%, Mn 47%"}, {"frequency_cm-1": 159, "symmetry": "A″", "kinetic_energy_and_motion": "Se 61%, Mn 37%"}, {"frequency_cm-1": 160, "symmetry": "A′", "kinetic_energy_and_motion": "Se 45%, Mn 26%, Cr 17%"}, {"frequency_cm-1": 170, "symmetry": "A′", "kinetic_energy_and_motion": "Se 78%, Mn 19%"}, {"frequency_cm-1": 192, "symmetry": "A′", "kinetic_energy_and_motion": "Mn 47%, Se 28%, S 19%"}, {"frequency_cm-1": 209, "symmetry": "A′", "kinetic_energy_and_motion": "Se 49%, Mn 30%"}, {"frequency_cm-1": 211, "symmetry": "A′", "kinetic_energy_and_motion": "Mn 52%, Se 46%"}, {"frequency_cm-1": 239, "symmetry": "A″", "kinetic_energy_and_motion": "Cr 61%, Se 26%"}, {"frequency_cm-1": 265, "symmetry": "A″", "kinetic_energy_and_motion": "S 58%, Mn 28%; stretches Mn–S"}, {"frequency_cm-1": 268, "symmetry": "A′", "kinetic_energy_and_motion": "Cr 67%, Se 20%"}, {"frequency_cm-1": 293, "symmetry": "A′", "kinetic_energy_and_motion": "S 78%; stretches Mn–S"}, {"frequency_cm-1": 304, "symmetry": "A′", "kinetic_energy_and_motion": "S 48%, Cr 41%; stretches Cr–S"}], "optical_modes_by_where_symmetry_allows_them": {"Raman and infrared": "12A′ + 6A″"}}, "structure": {"cell": {"a": 13.532, "b": 3.656, "c": 6.338, "beta": 117.81}, "sites": [["Mn", "2a", 0, 0, 0], ["Mn", "2a", 0.2638, 0, 0.2138], ["Cr", "2a", 0.5205, 0, 0.4701], ["Se", "2a", 0.1412, 0, 0.445], ["Se", "2a", 0.6255, 0, 0.9292], ["Se", "2a", 0.8985, 0, 0.5287], ["S", "2a", 0.3958, 0, 0.0519]], "relaxed_in": "r²SCAN", "starting_structure": "a calculated one, made by putting other elements into a structure from the Materials Project or the Crystallography Open Database and relaxing it with the learned potential PET-OMat"}, "ground_state": {"method": "r²SCAN", "program": "dft", "energy_above_hull_meV_per_atom": 41, "magnetic_order": "antiferromagnetic"}, "notes_on_the_results": {"notes": ["In r²SCAN the crystal has no gap, so any laser would be in resonance.", "A separate calculation of its harmonic spectrum, by frozen waves, found no imaginary mode at its own wavevectors.", "The remaining notes are on the crystal's structure and ground state.", "In its magnetic order, a distortion strains the crystal by up to 1.4% and shifts atoms by up to 0.05 Å, which is averaged out in the structure that is given."]}, "run_times": {"this_property": ["r²SCAN finite-difference Γ-point phonons with their ground state (14 atoms, 7×7×7 k-mesh, spin-polarised): 85 min on 16 vCPUs (AMD EPYC)."]}}